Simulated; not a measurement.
{"formula": "TbZn2PN4", "space_group": "I-42m", "property": "electric field gradients and quadrupole couplings", "method": {"name": "r²SCAN", "program": "our DFT code", "known_error": "In our tests on 74 crystals, 83 quadrupole couplings of various elements lay typically 10% from the measured ones, and within 25% four times in five, though small ones can be far off."}, "notes": ["The gradients are for atoms at rest. Vzz is the tensor's principal value of largest size. A coupling is the size of eQVzz/h, for the isotope's tabulated quadrupole moment Q (Stone, IAEA, INDC(NDS)-0833, 2021).", "Any hyperfine field from the 4f moments of Tb is left out.", "The remaining notes are on the crystal's structure and ground state.", "Tb is calculated as trivalent, with its 4f electrons held in the core, so their moment and levels are left out. Its PAW file is pslibrary's, regenerated with an added f projector that was set by agreement with VASP.", "The gap in r²SCAN is usually too narrow, but the 4f levels that are left out, above all Pr's and Tb's, can really lie inside a wide gap, and make the real one narrower still."], "values": {"sites": {"Tb": {"Vzz_1e21_V_per_m2": null}, "Zn": {"Vzz_1e21_V_per_m2": 7.97, "asymmetry": 0.0, "isotope": "67Zn", "quadrupole_coupling_size_MHz": 23.5, "highest_NQR_line_MHz": 7.05}, "P": {"Vzz_1e21_V_per_m2": 0.95, "asymmetry": 0.0}, "N": {"Vzz_1e21_V_per_m2": -2.84, "asymmetry": 0.75, "Vzz_axis": "at 88° to its shortest bond (to P)", "isotope": "14N", "quadrupole_coupling_size_MHz": 1.41, "highest_NQR_line_MHz": 1.32}}}, "structure": {"cell": {"a": 5.098, "c": 6.935}, "sites": [["Tb", "2a", 0, 0, 0], ["Zn", "4d", 0, 0.5, 0.25], ["P", "2b", 0, 0, 0.5], ["N", "8i", 0.1919, 0.1919, 0.3693]], "relaxed_in": "r²SCAN", "starting_structure": "a calculated one from the Alexandria database"}, "ground_state": {"method": "r²SCAN", "program": "our DFT code", "energy_above_hull_meV_per_atom": 0, "magnetic_order_without_4f_moments": "none"}, "notes_on_the_results": {"notes": ["In 10²¹ V/m², Vzz comes out as +22.8 (asymmetry 0.00) at Tb. That isn't given as a value, since the 4f electrons are frozen as a round shell, which leaves out their own gradient.", "By Löwdin's projections, N's p orbital along the axis of Vzz holds 1.61 electrons, and the two across it 1.50 each on average. These counts move charge from anions to cations, so they compare only between sites with like neighbours, and to about 0.03 electron. In our tests an imbalance of under 0.2 electron followed the gradient poorly."]}, "run_times": {"this_property": ["Our DFT code, r²SCAN single point with electric field gradients (8 atoms, 432 k-points): 12 s on 4 vCPUs (Intel Xeon).", "Our DFT code, r²SCAN single point (8 atoms, 432 k-points): 20 s on 4 vCPUs (Intel Xeon).", "Together these used 2.1 vCPU-minutes."]}}